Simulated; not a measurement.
{"formula": "YRh2B2C", "space_group": "I4/mmm", "property": "orbital make-up of the electronic states", "method": {"name": "r²SCAN, with Löwdin's projections of the states", "program": "our DFT code", "known_error": "In our tests on 61 crystals, our DFT code and VASP agreed within 0.05 eV on a centre and 1 point on a share nine times in ten, but another choice of orbitals often changes a share by 10 to 60% of itself, and typically moves a centre by 0.1 eV, or by 0.3 for an early metal's d and 0.7 for a metal's p."}, "notes": ["Our DFT code projects the states on free atoms' orbitals, made orthogonal by Löwdin's method, and our own script averages over energy, so counts and shares are approximate.", "A shell's centre is the mean energy of the middle 80% of its filled states, over all its element's atoms, and its marks are the means around their 10% and 90% points. Its count includes its share of the bonds, so a formally empty shell has one too.", "Energies are from the Fermi level, and states are counted down to −12 eV, or −17 for Y 4d, B 2p and C 2p. A shell may have gaps between its marks, so its centre is a mean and needn't be a level. Weight in a distant band can pull a mark far out, and the centre too.", "Densities of states are of both spins, and are converged to about 5%, except beside narrow peaks and in dips. Those at the Fermi level are averaged over about 0.1 eV, so beside a steep edge they take in its tail.", "The rest of the states lies in shells that aren't named, such as most elements' outer s, or in no orbital, as between the atoms. Most metals' empty p shells aren't projected on, so their neighbours' counts and shares take in part of that weight.", "The d shell of Y is wide enough to take in part of the neighbours' states, so its weight in the filled states and at the Fermi level can be too high."], "values": {"filled_shells": {"Y 4d": {"electrons_per_atom": 1.7, "centre_eV": -3.16, "lower_mark_eV": -9.7, "upper_mark_eV": -0.6}, "Rh 4d": {"electrons_per_atom": 8.2, "centre_eV": -2.69, "lower_mark_eV": -5.5, "upper_mark_eV": -0.7}, "B 2p": {"electrons_per_atom": 2.4, "centre_eV": -4.57, "lower_mark_eV": -8.5, "upper_mark_eV": -1.7}, "C 2p": {"electrons_per_atom": 3.4, "centre_eV": -4.3, "lower_mark_eV": -9.1, "upper_mark_eV": -0.7}}, "states_at_the_fermi_level_per_eV_per_atom": 0.33, "mean_states_per_eV_per_atom_in_ranges_from_the_fermi_level": {"−1.5 to 0 eV": 0.79, "−0.3 to 0 eV": 0.39, "0 to 0.3 eV": 0.25, "0 to 1.5 eV": 0.19}, "shares_at_the_fermi_level_percent": {"Rh 4d": 53, "B 2p": 14, "C 2p": 14, "Y 4d": 12, "the rest": 7}, "states_at_the_fermi_level_per_eV_per_atom_of_its_element": {"Y 4d": 0.24, "Rh 4d": 0.53, "B 2p": 0.14, "C 2p": 0.28}}, "structure": {"cell": {"a": 3.769, "c": 10.343}, "sites": [["Y", "2a", 0, 0, 0], ["Rh", "4d", 0, 0.5, 0.25], ["B", "4e", 0, 0, 0.3555], ["C", "2b", 0, 0, 0.5]], "relaxed_in": "r²SCAN", "starting_structure": "a calculated one from the Materials Project"}, "ground_state": {"method": "r²SCAN", "program": "our DFT code", "energy_above_hull_meV_per_atom": 0, "magnetic_order": "none"}, "notes_on_the_results": {"notes": ["Within 1.5 eV of the Fermi level the density of states, per eV and atom and averaged over about 0.1 eV, is highest (1.11) at −1.40 eV. It stays above half of that from −1.98 to −0.43 eV. Within 1.5 eV of the Fermi level it is lowest (0.15) at +1.15 eV."]}, "run_times": {"this_property": ["Our DFT code, r²SCAN single point with density of states (6 atoms, 10×10×10 k-mesh, 19×19×19 k-mesh for the density of states): 6 s on 16 vCPUs (AMD EPYC)."]}}